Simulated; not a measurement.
{"formula": "Eu2BN2Cl", "space_group": "R-3m", "property": "Mössbauer parameters", "of": {"nucleus": "151Eu"}, "method": {"name": "r²SCAN", "program": "dft", "known_error": "In our tests its isomer shifts missed 26 measured ones by 1.3 mm/s on average, of a range of 14."}, "notes": ["The parameters are for atoms at rest. Velocities are for the γ ray of 21.54 keV. The coupling is eQVzz, for the ground level's tabulated quadrupole moment Q of +903 mb (Stone, IAEA, INDC(NDS)-0833, 2021).", "The isomer shift is against EuF₃, from the density at the nucleus by a straight line that is fitted to the measured shifts of 26 sites. It spreads the shifts of Eu(II) about half as widely again as they are measured. For Eu(III) it has held only in oxides and a fluoride. Beside Cl and Br, r²SCAN left that ion partly divalent, and its shift 4 mm/s too low. We haven't compared this nucleus's calculated couplings with measured ones.", "Spin–orbit coupling is left out, which can move the gradients at and beside Eu. In our tests it moved some heavy elements' by next to nothing, and Bi's in Bi₂Se₃ by over half.", "The gradients are those of the magnetic state, whose order, uneven filling of the orbitals or slight distortion can give a site a gradient or an asymmetry that the structure's symmetry forbids.", "In a metal, Eu that is really trivalent or of intermediate valence can come out too nearly divalent, with a shift that is several mm/s too low.", "The remaining notes are on the crystal's structure and ground state.", "r²SCAN can make the volume of a compound of divalent Eu 5% too small.", "r²SCAN can choose the wrong magnetic order in a metal."], "caution": "The crystal's structure or ground state is in some doubt; see the notes after the results.", "values": {"sites": {"Eu": {"isomer_shift_mm_per_s": -11.3, "quadrupole_coupling_mm_per_s": 24.68, "Vzz_1e21_V_per_m2": 19.6, "asymmetry": 0, "Vzz_axis": "along c"}}}, "structure": {"cell": {"a": 3.988, "c": 25.759}, "sites": [["Eu", "6c", 0, 0, 0.2475], ["B", "3a", 0, 0, 0], ["N", "6c", 0, 0, 0.0521], ["Cl", "3b", 0, 0, 0.5]], "relaxed_in": "r²SCAN", "starting_structure": "a calculated one, made by putting other elements into a structure from the Materials Project or the Crystallography Open Database and relaxing it with the learned potential PET-OMat"}, "ground_state": {"method": "r²SCAN", "program": "dft", "energy_above_hull_meV_per_atom": 0, "magnetic_order": "ferromagnetic", "kind_of_order_is_decided_in_this_method": false}, "notes_on_the_results": {"notes": ["No hyperfine field is given, since in our tests at Eu and Gd its contact part was 3 to 8 times the whole measured field.", "The remaining notes are on the crystal's structure and ground state.", "The magnetic order is undecided, since the lowest states are too close to rank with confidence.", "r²SCAN puts europium's filled 4f states too high, which often closes a gap, and then makes its magnetic order unreliable. In that functional the crystal's electrons nearly fill whole bands, so the real one may well be a semiconductor."]}, "run_times": {"this_property": ["r²SCAN single point with electric field gradients, 2 runs (6 atoms, spin-polarised): 38 s (2,000 k-points) and 64 s (4,096 k-points) on 16 vCPUs (Intel Xeon)."]}}